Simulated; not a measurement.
{"formula": "Pt3Si4", "space_group": "C2/m", "property": "electric field gradients and quadrupole couplings", "method": {"name": "r²SCAN", "program": "dft", "known_error": "These runs use's own PAW data, which differ from the ground state's."}, "notes": ["The gradients are for atoms at rest. Vzz is the tensor's principal value of largest size. A site's number counts its element's sites in the structure's order.", "Spin–orbit coupling is left out, which can move the gradients at and beside Pt. In our tests it moved some heavy elements' by next to nothing, and Bi's in Bi₂Se₃ by over half."], "caution": "Some of these results are doubtful; see the notes after them.", "structure": {"cell": {"a": 6.71, "b": 3.838, "c": 8.921, "beta": 103.11}, "sites": [["Pt", "2a", 0, 0, 0], ["Pt", "4i", 0.1215, 0, 0.3087], ["Si", "4i", 0.1839, 0, 0.5875], ["Si", "4i", 0.3812, 0, 0.1399]], "relaxed_in": "r²SCAN", "starting_structure": "a calculated one from the Alexandria database"}, "values": {"sites": {"Pt1": {"Vzz_1e21_V_per_m2": -12.7, "asymmetry": 0.36, "Vzz_axis": "along c"}, "Pt2": {"Vzz_1e21_V_per_m2": -7.63, "asymmetry": 0.74, "Vzz_axis": "at 85° to its shortest bond (to Si)"}, "Si1": {"Vzz_1e21_V_per_m2": -0.7, "asymmetry": 0.27}, "Si2": {"Vzz_1e21_V_per_m2": 3.28, "asymmetry": 0.32}}}, "ground_state": {"method": "r²SCAN", "program": "dft", "energy_above_hull_meV_per_atom": 53, "magnetic_order": "none"}, "notes_on_the_results": {"notes": ["By Löwdin's projections in the DFT code, Pt1's d orbitals hold 8.94 electrons, and dxy + dx²−y² − (dxz + dyz)/2 − dz² is +0.03, with z along the axis of Vzz; Pt2's d orbitals hold 8.90 electrons, and dxy + dx²−y² − (dxz + dyz)/2 − dz² is +0.06, with z along the axis of Vzz. These counts move charge from anions to cations, so they compare only between sites with like neighbours, and to about 0.03 electron. A positive imbalance makes Vzz more positive, but uneven p orbitals, which aren't counted, often outweigh it.", "The gradient at Pt1 and Pt2 is what is left of large parts that cancel.", "At Si1 and Si2, a coarser mesh of k-points may change the gradient by up to a quarter, or by 0.04 × 10²¹ V/m² where it is small.", "We haven't compared a gradient at Pt1 and Pt2 with measurement, so the known error doesn't cover it."]}, "run_times": {"this_property": ["r²SCAN single point with electric field gradients (7 atoms, 3,528 k-points): 71 s on 4 vCPUs (Intel Xeon).", "r²SCAN single point with electric field gradients on a coarser k-mesh as a check (7 atoms, 2,023 k-points): 51 s on 4 vCPUs (Intel Xeon).", "r²SCAN single point (7 atoms, 845 k-points): 9 s on 16 vCPUs (AMD EPYC).", "Together these used 11 vCPU-minutes."]}}